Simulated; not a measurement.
{"formula": "Cu2ZnIn2S5", "space_group": "Cm", "property": "vacancy", "of": {"defect": "Zn vacancy", "ends_as": "Cu on Zn's site beside a vacancy of Cu", "charge": 0}, "method": {"name": "r²SCAN supercell, relaxed in a fixed cell", "program": "dft", "known_error": "In 25 pure metals the vacancy's energy was 0.3 eV from the measured one on average and up to 1.1 eV off, and five vacancies other than O's in compounds with a gap were 0.2 to 1.1 eV too low; no alloy or metallic compound was checked, and of magnetic compounds only two oxides, whose O vacancies were 0.3 and 0.9 eV too high."}, "notes": ["It is in a supercell of 60 atoms that repeats every 11.0 Å.", "In the compound the chemical potential of Zn is at most its element's, and wherever it is lower, the vacancy costs less by as much.", "This functional tends to spread holes that may really be localised, with a distortion and a deep level, and no starting structure was made to localise a single one.", "Only the neutral defect was calculated, though in a crystal with a gap a charged one may cost less.", "The remaining notes are on the crystal's structure and ground state.", "r²SCAN puts Cu's and Ag's filled d levels too high, so such a compound's gap is typically 0.6 to 1.1 eV too narrow, and can close."], "caution": "Some of these results are doubtful; see the notes after them.", "values": {"formation_energy_with_its_atom_put_in_its_element_eV": 1.45, "the_same_with_no_atom_moved_eV": 2.21, "element_as": "hcp Zn (space group P6_3/mmc)", "change_of_net_moment_muB": 0.0}, "structure": {"cell": {"a": 20.263, "b": 3.91, "c": 5.477, "beta": 105.68}, "sites": [["Cu", "2a", 0, 0, 0], ["Cu", "2a", 0.1998, 0, 0.2017], ["Zn", "2a", 0.4062, 0, 0.4154], ["In", "2a", 0.5965, 0, 0.6031], ["In", "2a", 0.8025, 0, 0.8183], ["S", "2a", 0.1005, 0, 0.3269], ["S", "2a", 0.3004, 0, 0.5311], ["S", "2a", 0.4963, 0, 0.7749], ["S", "2a", 0.7001, 0, 0.98], ["S", "2a", 0.9073, 0, 0.1755]], "relaxed_in": "r²SCAN", "starting_structure": "a calculated one from the Materials Project"}, "ground_state": {"method": "r²SCAN", "program": "dft", "energy_above_hull_meV_per_atom": 12, "magnetic_order": "none"}, "notes_on_the_results": {"notes": ["Relaxing moves the nearest atoms: 4 S by 0.04 Å inwards. One Cu atom moves into the empty site and leaves its own, so the defect is an antisite beside a vacancy of Cu. The distances that shorten by 0.4 Å or more, to under 3.6 Å, are 1 Cu–S from 5.98 to 2.27 Å and 2 Cu–S from 4.67 to 2.34 Å.", "The crystal's gap in r²SCAN is 0.32 eV, and the vacancy leaves 2.0 holes in the valence band or near it. Electrons or holes crowd the band of so small a cell, and an estimate of that, 0.55 eV, has been taken off the energy. Even so, the vacancy's energy can lie 0.5 eV from a lone one's.", "A learned potential (PET-OMat) gave DFT its first guess, and found no other low minimum by pushing the atoms around this vacancy. Four further starting structures for DFT had a new bond between two of the vacancy's anions. Those gave no clearly lower form. The potential also relaxed nearby atoms of other elements into the empty site. Only its lowest result was a further starting structure for DFT, with one Cu moved in from 4.0 Å away. That led to the lowest form. No run began with a new bond between the anions around the site that the Cu left, which might lower the form with the moved Cu. A form with the site still empty could persist behind a barrier, which wasn't calculated. Such a search can miss a still lower form. Also relaxed: the same site from its first guess, 0.39 eV higher (its largest move is In's 0.11 Å)."]}, "run_times": {"this_property": ["The learned potential PET-OMat, relaxations of a supercell with a vacancy (59 atoms, 1 defect position): 33 s on 16 vCPUs (AMD EPYC).", "r²SCAN relaxation in a fixed cell, 3 runs (59 atoms, 8 k-points): from 5 s (5 steps) to 6 s (spin-polarised, 4 steps) on one H100 GPU, summing to 17 s.", "r²SCAN relaxation in a fixed cell, 7 runs (59 atoms, 8 k-points): from 39 s to 2.0 min (both of those: spin-polarised, 4 steps) on 16 vCPUs (Intel Xeon), summing to 7.6 min.", "r²SCAN single point, 6 runs (59 atoms, 8 k-points, spin-polarised): 86 s to 2.4 min each on 4 vCPUs, summing to 11 min.", "r²SCAN single point, 2 runs (59 atoms, 8 k-points, spin-polarised): 5 s each on one H100 GPU.", "r²SCAN single point, 4 runs (59 atoms, spin-polarised): from 21 s (8 k-points) to 4.0 min (48 k-points) on 16 vCPUs, summing to 6.4 min.", "r²SCAN single point, 7 runs: from 10 s (10 atoms, 48 k-points) to 6.0 min (59 atoms, 8 k-points, spin-polarised) on 4 vCPUs (Intel Xeon), summing to 19 min.", "r²SCAN single point, 2 runs (59 atoms, 48 k-points, spin-polarised): 4.0 to 9.8 min each on 16 vCPUs (Intel Xeon).", "r²SCAN relaxation in a fixed cell, 2 runs (8 k-points, 4 steps): 2.1 min (60 atoms) and 3.6 min (59 atoms) on 4 vCPUs (Intel Xeon).", "r²SCAN relaxation in a fixed cell (59 atoms, 8 k-points, spin-polarised, 3 steps): 91 s on 16 vCPUs (Intel Xeon).", "Together these used 10 vCPU-hours and 26 s of an H100.", "Its runs, timed or not, include those on the perfect crystal, but not any shared ones behind its element's energy.", "Besides those, the learned potential PET-OMat, relaxations with an atom of another element moved into the empty site: 5 min on 16 vCPUs (Intel Xeon), for 64 vacancies at once."]}}